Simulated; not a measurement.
{"formula": "Mg2PtSn2", "space_group": "P-1", "property": "relaxed structure and formation energy", "method": {"name": "r²SCAN", "program": "our DFT code", "known_error": "On alloys and other crystals with few anions or none in our tests, it missed measured formation enthalpies by 0.05 eV per atom and volumes by 1.5% on average. Its competing phases and elements may have used any of our builds. Put on one zero, their energies agreed within 0.13 meV per atom in nine of ten, but about one magnetic run in fifty ended in another state."}, "notes": ["The values with spin–orbit coupling rest on a further run, with no atom moved. All the others leave it out. In our tests on six compounds, our DFT code and VASP differed by 0.01 eV per atom on average in the coupling's effect on the formation energy.", "The hull is built from a list of measured and predicted phases of these elements, in the same method. Most of those were relaxed by a learned potential and then loosely by DFT, which in a few left the potential's cell as it was.", "In our tests the cohesive energies of 22 transition metals missed by 0.4 eV per atom on average, and a compound carries its elements' errors in proportion.", "The states at the Fermi level are averaged over about 0.1 eV.", "A label such as Mg1 counts that element's sites, in the structure's order.", "The crystal's structure is within 0.1 Å of space group C2/m.", "The formation energy is relative to hcp Mg, fcc Pt and grey Sn.", "Our list of phases has no other structure of this formula, so none was compared.", "r²SCAN puts grey tin, the reference for Sn, about 0.1 eV per atom too far below white tin, the metal (against the real difference in Mehl et al., arXiv:2010.07168). So a metal's formation energy can be about 0.1 eV too high for each Sn atom, as our fit to measured intermetallics also finds, with a wide scatter. That changes its energy above the hull only where elemental Sn is a competing phase."], "values": {"formation_energy_eV_per_atom": -0.436, "energy_above_hull_meV_per_atom": 81, "cohesive_energy_eV_per_atom": 3.56, "band_gap_eV": 0.0, "states_at_fermi_level_per_eV_per_atom": 0.35, "unenhanced_sommerfeld_coefficient_mJ_per_K2_per_mol_of_atoms": 0.83, "density_g_per_cm3": 7.26, "volume_Å3_per_atom": 22.01, "magnetic_order": "none", "formation_energy_with_spin_orbit_eV_per_atom": -0.426, "band_gap_with_spin_orbit_eV": 0.0, "states_at_fermi_level_with_spin_orbit_per_eV_per_atom": 0.35, "dimensions_of_bonding": 3, "is_polar": false, "nearest_neighbours_Å": {"Pt–Sn": 2.7, "Mg–Pt": 2.78}, "neighbours": {"Mg1": "2 Pt at 2.81 Å, 6 Sn at 2.84 to 3.50 Å and 3 Mg (1 at 3.11 and 2 at 3.44 Å)", "Mg2": "3 Pt (1 at 2.78 and 2 at 2.97 Å), 7 Sn at 3.04 to 3.48 Å and 3 Mg (1 at 3.11 and 2 at 3.44 Å)", "Pt": "4 Sn (2 at 2.70, 1 at 2.73 and 1 at 2.78 Å) and 5 Mg (1 at 2.78, 2 at 2.81 and 2 at 2.97 Å)", "Sn1": "3 Pt (2 at 2.70 and 1 at 2.78 Å), 3 Sn (1 at 2.92 and 2 at 3.17 Å) and 6 Mg at 3.23 to 3.48 Å", "Sn2": "1 Pt at 2.73 Å, 1 Sn at 2.83 Å and 7 Mg (5 at 2.84 to 3.04 and 2 at 3.46 to 3.50 Å)"}, "lowest_mixture_of_other_formulas": [{"formula": "MgPtSn", "space_group": "F-43m", "share_of_atoms": 0.6, "formation_energy_eV_per_atom": -0.731, "structure_is_from": "OQMD"}, {"formula": "Mg2Sn", "space_group": "Fm-3m", "share_of_atoms": 0.3, "formation_energy_eV_per_atom": -0.26, "structure_is_from": "the Materials Project"}, {"formula": "Sn", "share_of_atoms": 0.1}], "energy_above_that_mixture_meV_per_atom": 81}, "structure": {"cell": {"a": 4.21, "b": 5.307, "c": 10.962, "alpha": 89.9, "beta": 79.14, "gamma": 66.6}, "sites": [["Mg", "2i", 0.0318, 0.2787, 0.1521], ["Mg", "2i", 0.3296, 0.1458, 0.6989], ["Pt", "2i", 0.3762, 0.4272, 0.3168], ["Sn", "2i", 0.1127, 0.7279, 0.5479], ["Sn", "2i", 0.3463, 0.6966, 0.1045]], "relaxed_in": "r²SCAN", "before_relaxation": {"source": "a guess, made by putting other elements into a known structure and scaling its cell", "space_group": "P-1", "cell": {"a": 4.408, "b": 5.499, "c": 10.199, "alpha": 89.07, "beta": 78.2, "gamma": 66.93}, "sites": [["Mg", "2i", 0.0633, 0.2463, 0.119], ["Mg", "2i", 0.3169, 0.1797, 0.6867], ["Pt", "2i", 0.3874, 0.398, 0.327], ["Sn", "2i", 0.095, 0.7593, 0.551], ["Sn", "2i", 0.355, 0.6755, 0.1071]]}}, "notes_on_the_results": {"notes": ["DFT reaches this structure both by itself and after a learned potential has taken the relaxation's first steps. No distortion of lower symmetry was looked for, except any that an order of spins or orbitals brings, so the crystal may be unstable against one.", "No moments survive from a start with parallel spins."]}, "run_times": {"relaxation_and_ground_state": ["The learned potential PET-MAD, first guess at the structure, which DFT may not use (10 atoms): 9 s on 4 vCPUs (AMD EPYC).", "Our DFT code, r²SCAN single point, 2 runs (10 atoms, spin-polarised): 14 s (40 k-points) and 17 s (50 k-points) on 4 vCPUs (AMD EPYC).", "Our DFT code, r²SCAN single point, 2 runs (10 atoms, 180 k-points, light settings): 7 s and 10 s (spin-polarised) on 16 vCPUs (AMD EPYC).", "Our DFT code, r²SCAN relaxation, 4 runs (10 atoms): from 8 s (80 k-points, 5 steps) to 27 s (189 k-points, 9 steps) on 16 vCPUs (AMD EPYC), summing to 71 s.", "Our DFT code, r²SCAN single point with band energies (10 atoms, 240 k-points, bands at 556 k-points): 18 s on 16 vCPUs (AMD EPYC).", "Our DFT code, r²SCAN single point with density of states (10 atoms, 96 k-points, 768-point k-mesh for the density of states): 13 s on 16 vCPUs (AMD EPYC).", "Our DFT code, r²SCAN+SOC single point with density of states (10 atoms, 96 k-points, 768-point k-mesh for the density of states): 34 s on 16 vCPUs (AMD EPYC).", "Together these used 43 vCPU-minutes."]}}